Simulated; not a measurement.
{"formula": "La3RuPd2", "space_group": "Cmmm", "property": "electric field gradients and quadrupole couplings", "method": {"name": "r²SCAN", "program": "our DFT code", "known_error": "In our tests on 74 crystals, 83 quadrupole couplings of various elements lay typically 10% from the measured ones, and within 25% four times in five, though small ones can be far off."}, "notes": ["The gradients are for atoms at rest. Vzz is the tensor's principal value of largest size. A coupling is the size of eQVzz/h, for the isotope's tabulated quadrupole moment Q (Stone, IAEA, INDC(NDS)-0833, 2021). A site's number counts its element's sites in the structure's order."], "caution": "Some of these results are doubtful; see the notes after them.", "structure": {"cell": {"a": 5.15, "b": 15.209, "c": 7.31}, "sites": [["La", "4k", 0, 0, 0.24], ["La", "8n", 0, 0.3294, 0.2393], ["Ru", "4i", 0, 0.1707, 0], ["Pd", "2b", 0.5, 0, 0], ["Pd", "2c", 0.5, 0, 0.5], ["Pd", "4j", 0, 0.1607, 0.5]], "relaxed_in": "r²SCAN", "starting_structure": "a calculated one from the Alexandria database"}, "values": {"sites": {"La1": {"Vzz_1e21_V_per_m2": -0.98, "asymmetry": 0.1, "Vzz_axis": "along b", "isotope": "139La", "quadrupole_coupling_size_MHz": 4.87, "highest_NQR_line_MHz": 1.04}, "La2": {"Vzz_1e21_V_per_m2": -1.29, "asymmetry": 0.67, "Vzz_axis": "at 63° to its shortest bond (to Ru)", "isotope": "139La", "quadrupole_coupling_size_MHz": 6.44, "highest_NQR_line_MHz": 1.32}, "Ru": {"Vzz_1e21_V_per_m2": -2.04, "asymmetry": 0.71, "isotope": "101Ru", "quadrupole_coupling_size_MHz": 22.7, "highest_NQR_line_MHz": 6.31}, "Pd1": {"Vzz_1e21_V_per_m2": 4.15, "asymmetry": 0.3, "isotope": "105Pd", "quadrupole_coupling_size_MHz": 66.3, "highest_NQR_line_MHz": 19.5}, "Pd2": {"Vzz_1e21_V_per_m2": null}, "Pd3": {"Vzz_1e21_V_per_m2": 2.47, "asymmetry": 0.97, "isotope": "105Pd", "quadrupole_coupling_size_MHz": 39.4, "highest_NQR_line_MHz": 10.5}}}, "ground_state": {"method": "r²SCAN", "program": "our DFT code", "energy_above_hull_meV_per_atom": 69, "magnetic_order": "none"}, "notes_on_the_results": {"notes": ["In 10²¹ V/m², Vzz comes out as +0.63 (asymmetry 0.54) at Pd2. That isn't given as a value, since it changes much with the k-points.", "At La1, a coarser mesh of k-points changes the gradient by 24%.", "At La2, a coarser mesh of k-points changes the gradient by 16%.", "The gradient at Pd1 and Pd3 is what is left of large parts that cancel. In our repeats of gradients over 0.3 × 10²¹ V/m² that passed our other checks, our DFT code's and VASP's sizes differed by over a quarter at 3 of 36 sites of Pd and 12 of 55 of Pt.", "At Ru, Pd1 and Pd3, a coarser mesh of k-points may change the gradient by up to a quarter, or by 0.04 × 10²¹ V/m² where it is small.", "Where the asymmetry is near 1, Vzz's sign and axis say little."]}, "run_times": {"this_property": ["Our DFT code, r²SCAN single point with electric field gradients, 2 runs (12 atoms): 19 s (320 k-points) and 31 s (648 k-points) on 16 vCPUs (Intel Xeon)."]}}